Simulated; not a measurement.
{"formula": "Ba2MgB6O12", "space_group": "R-3", "property": "effective masses", "method": {"name": "r²SCAN without spin–orbit coupling or phonons, as the bare bands' conductivity masses, averaged over each edge's carriers at 300 K", "program": "The DFT code and BoltzTraP2 26.3.1"}, "notes": ["A carrier's mass is the harmonic mean over directions.", "The distance to the next band is the least at one k-point, among the states within 0.1 eV of the edge.", "Values are capped at 50 mₑ. A heavier mass is only rough, and the interpolation's noise can make it far too light.", "Coordinates of k are in the reciprocal axes of the conventional cell.", "The remaining notes are on the crystal's structure and ground state.", "The gap in r²SCAN is typically 20 to 30% too narrow, by our tests."], "caution": "Some of these results are doubtful; see the notes after them.", "structure": {"cell": {"a": 7.079, "c": 16.611}, "sites": [["Ba", "6c", 0, 0, 0.2114], ["Mg", "3a", 0, 0, 0], ["B", "18f", 0.0564, 0.2245, 0.5884], ["O", "18f", 0.005, 0.7674, 0.0794], ["O", "18f", 0.0534, 0.2153, 0.4115]], "relaxed_in": "r²SCAN", "starting_structure": "a measured one from the Crystallography Open Database"}, "values": {"electron_mass_mₑ": 0.56, "electron_masses_by_direction_mₑ": {"in the ab plane": 0.67, "along c": 0.43}, "electron_density_of_states_mass_mₑ": 0.56, "effective_density_of_conduction_states_at_300_K_per_cm3": 1.1e+19, "conduction_bottom_at": "Γ", "distance_to_the_next_conduction_band_eV": 0.83, "hole_mass_mₑ": 3.2, "hole_masses_by_direction_mₑ": {"in the ab plane": 2.2, "along c": "over 50"}, "hole_density_of_states_mass_mₑ": 10, "effective_density_of_valence_states_at_300_K_per_cm3": 7.9e+20, "valence_top_at": "near k = (0.67, −0.37, 0.55)", "distance_to_the_next_valence_band_eV": 0.07}, "ground_state": {"method": "r²SCAN", "program": "dft", "energy_above_hull_meV_per_atom": 0, "magnetic_order": "none"}, "notes_on_the_results": {"notes": ["Holes, whose edge lies at a point near k = (0.67, −0.37, 0.55): 2.19 mₑ in the ab plane and 65 along c, with a harmonic mean of 3.24. Their density-of-states mass, with all bands and valleys, is 9.97 mₑ. At the edge's own wavevector, the next band lies 0.29 eV lower. Among the states within 0.1 eV of the edge, that vertical distance falls to about 0.07 eV."], "on_the_method": {"known_error": "We have no test on bands as narrow as its holes', whose masses depend strongly on the functional, and whose real carriers often hop as small polarons, while in our tests the electrons' masses of 12 semiconductors were 8% off HSE06's."}}, "run_times": {"this_property": ["r²SCAN single point with band energies, 5 runs (21 atoms, 50 k-points): from 10 s (bands at 40 k-points) to 21 s (bands at 320 k-points) on 16 vCPUs, summing to 76 s.", "r²SCAN single point with band energies, 2 runs (21 atoms, 50 k-points): 4 s (bands at 1 k-point) and 13 s (bands at 28 k-points) on 4 vCPUs.", "BoltzTraP2, band interpolation and Boltzmann transport (21 atoms, 5 bands, 585 irreducible k-points): 23 s on 4 vCPUs (Intel Xeon).", "Together these used 23 vCPU-minutes."]}}